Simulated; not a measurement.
{"formula": "In2TeSe2", "space_group": "I4_1md", "property": "Bader charges", "method": {"name": "r²SCAN+rVV10, with Bader's analysis of the density", "program": "our DFT code", "known_error": "In our tests on over 100 crystals, our DFT code's and VASP's mean charges of an element differed by 0.01 e in the median, and by about 0.3 e at most, in perchlorates, where our DFT code's match a calculation with all the electrons."}, "notes": ["A Bader charge is not an oxidation state: in a salt it's usually smaller, and in an alloy it also counts how the atoms share the space.", "Our own script averages the atoms' charges, and gives any maximum of the density on a bond between two like atoms of a non-metal or metalloid to those atoms.", "The values leave out spin–orbit coupling.", "The remaining notes are on the crystal's structure and ground state.", "The gap in r²SCAN+rVV10 is typically 20 to 30% too narrow, by our tests.", "With spin–orbit coupling a gap in r²SCAN+rVV10 is usually too narrow, so it needn't be nearer the real one than the gap without."], "structure": {"cell": {"a": 7.698, "c": 11.449}, "sites": [["In", "8b", 0, 0.23, 0], ["Te", "4a", 0, 0, 0.5946], ["Se", "8b", 0, 0.2457, 0.2263]], "relaxed_in": "r²SCAN+rVV10", "starting_structure": "a calculated one, made by putting other elements into a structure from the Materials Project or the Crystallography Open Database and relaxing it with the learned potential PET-OMat"}, "values": {"mean_charges_e": {"In": 1.01, "Te": -0.52, "Se": -0.75}, "mean_basin_volumes_Å3": {"In": 21.6, "Te": 53.7, "Se": 36.4}}, "ground_state": {"method": "r²SCAN+rVV10", "program": "our DFT code", "energy_above_hull_meV_per_atom": 7, "magnetic_order": "none"}, "run_times": {"this_property": ["Our DFT code, r²SCAN+rVV10 single point with Bader charges (10 atoms, 5×5×5 k-mesh): 19 s on 4 vCPUs (AMD EPYC)."]}}